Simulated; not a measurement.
{"formula": "Ca6Al2Sb", "space_group": "Immm", "property": "Bader charges", "method": {"name": "r²SCAN, with Bader's analysis of the density", "program": "our DFT code", "known_error": "In our tests on over 100 crystals, our DFT code's and VASP's mean charges of an element differed by 0.01 e in the median, and by about 0.3 e at most, in perchlorates, where our DFT code's match a calculation with all the electrons."}, "notes": ["Sites are numbered by element in the order of the structure's list, and are given only where an element's atoms differ by 0.05 e or more.", "A Bader charge is not an oxidation state: in a salt it's usually smaller, and in an alloy it also counts how the atoms share the space.", "Our own script averages the atoms' charges, and gives any maximum of the density on a bond between two like atoms of a non-metal or metalloid to those atoms.", "Electrons between the atoms, as in an electride, count as an atom's unless the density has a maximum there.", "The values leave out spin–orbit coupling."], "caution": "Some of these results are doubtful; see the notes after them.", "values": {"mean_charges_e": {"Ca": null, "Al": -2.11, "Sb": -2.26}, "charges_of_unlike_sites_e": {"Al1": -2.15, "Al2": -2.07, "Sb1": -2.35, "Sb2": -2.16}, "mean_basin_volumes_Å3": {"Ca": 19.2, "Al": 47.9, "Sb": 63.0}, "electrons_outside_the_atoms_per_formula_unit": null}, "structure": {"cell": {"a": 10.056, "b": 10.217, "c": 11.197}, "sites": [["Ca", "8l", 0, 0.2907, 0.2418], ["Ca", "8m", 0.2065, 0, 0.1721], ["Ca", "8n", 0.2679, 0.318, 0], ["Al", "4g", 0, 0.1349, 0], ["Al", "4i", 0, 0, 0.3857], ["Sb", "2b", 0, 0.5, 0.5], ["Sb", "2d", 0.5, 0, 0.5]], "relaxed_in": "r²SCAN", "starting_structure": "a calculated one from the Alexandria database"}, "ground_state": {"method": "r²SCAN", "program": "our DFT code", "energy_above_hull_meV_per_atom": 96, "magnetic_order": "none"}, "notes_on_the_results": {"notes": ["The density has maxima away from the nuclei, whose 0.73 electrons per formula unit belong to no atom.", "Some are so faint that a small change of the density could remove them. Ca has +1.20 e with them and about +1.08 without, so its charge is not settled.", "The basins leave out 5% of the cell, where the density is under 0.001 electrons per bohr³ or belongs to no atom."]}, "run_times": {"this_property": ["Our DFT code, r²SCAN single point with Bader charges (18 atoms, 192 k-points): 27 s on 16 vCPUs (Intel Xeon)."]}}